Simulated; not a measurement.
{"formula": "In2O3", "space_group": "Ia-3", "property": "the elastic constants, and the bulk, shear and Young's moduli", "method": {"name": "small strains, starting from the crystal as relaxed in MS2", "program": "VASP 6.6.1", "run_in": "MS2", "as_run": ["VASP strained the relaxed crystal, in MS2."], "in_general": "The cell is strained slightly along each independent direction, its atoms are relaxed, and the elastic constants are read from the stresses, in the ground state's own method and magnetic order. The moduli are Hill's means for a dense polycrystal at 0 K. They say how a perfect crystal gives at first, and nothing of when it yields or breaks. Our DFT code, VASP or ABINIT gives the forces and stresses, and our own scripts fit the constants to them. Outside our DFT code they also relax the atoms, and they correct VASP's stress for its cutoff."}, "notes": ["VASP strained the relaxed crystal, in MS2."], "structure": {"cell": {"a": 10.161}, "sites": [["In", "8a", 0, 0, 0], ["In", "24d", 0.2845, 0, 0.25], ["O", "48e", 0.0952, 0.14, 0.6323]], "relaxed_in": "MS2", "starting_structure": "a measured one from the Crystallography Open Database"}, "values": {"bulk_modulus_in_GPa": 162, "shear_modulus_in_GPa": 60, "Young's_modulus_in_GPa": 161}, "notes_on_the_results": {"notes": ["Elastic constants in GPa (atoms relaxed under strains of about 1%): C₁₁ = 243, C₁₂ = 122, C₄₄ = 60.5.", "A polycrystal, by Hill's mean: bulk modulus 162 GPa, shear modulus 60.4 GPa, Young's modulus 161 GPa, Poisson's ratio 0.33."]}, "run_times": {"this_calculation": ["The learned potential PET-OMat, finite-difference Hessian to precondition DFT's relaxation, 3 runs (40 atoms): 11 to 13 s each on 4 vCPUs (AMD EPYC), summing to 36 s.", "VASP, MS2 relaxation in a fixed cell for the elastic constants, 3 runs (40 atoms, 32 k-points): from 32 min to 52 min (both of those: 4 steps) on 16 vCPUs, summing to 1.9 h.", "Together these used 31 vCPU-hours."]}}